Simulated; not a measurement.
{"formula": "SrSO4", "space_group": "Pnma", "property": "relaxed structure and ground state", "method": {"name": "PBE", "program": "dft", "in_general": "The crystal is relaxed with density functional theory in a plane-wave PAW code, using PBE, a GGA functional, with spin. DFT starts from a learned potential's guess (PET-MAD or PET-OMat) where that lies near the starting structure, and from the starting structure too where the guess goes far. A few collinear magnetic orders are tried wherever a moment survives, and the relaxation keeps the starting symmetry unless such an order lowers it. All this is at 0 K, for perfectly ordered crystals, without zero-point energy, spin–orbit coupling, a Hubbard U or long-range dispersion forces."}, "structure": {"cell": {"a": 8.458, "b": 5.463, "c": 6.973}, "sites": [["Sr", "4c", 0.1848, 0.25, 0.1572], ["S", "4c", 0.0607, 0.25, 0.6829], ["O", "4c", 0.1915, 0.25, 0.5396], ["O", "4c", 0.4029, 0.25, 0.9081], ["O", "8d", 0.0768, 0.0268, 0.8088]], "relaxed_in": "PBE", "starting_structure": "a measured one from the Crystallography Open Database", "before_relaxation": {"space_group": "Pnma", "cell": {"a": 8.355, "b": 5.346, "c": 6.867}, "sites": [["Sr", "4c", 0.1839, 0.25, 0.1582], ["S", "4c", 0.062, 0.25, 0.685], ["O", "4c", 0.1929, 0.25, 0.5418], ["O", "4c", 0.4048, 0.25, 0.9077], ["O", "8d", 0.0778, 0.0256, 0.8107]]}}, "values": {"volume_Å3_per_atom": 13.42, "density_g_per_cm3": 3.79, "formation_energy_eV_per_atom": -2.198, "band_gap_eV": 5.9, "least_direct_gap_eV": 5.97, "magnetic_order": "none"}, "measured": ["Measured at an unlisted temperature: a = 8.355 Å, b = 5.346 Å and c = 6.867 Å (Jacobsen et al., The Canadian Mineralogist 36, 1053, 1998; COD 9004483). The relaxed volume is 5.0% larger. In the measured cell, the relaxed fractional coordinates put every atom within 0.02 Å of its measured place."], "notes_on_the_results": {"notes": ["Relaxed SrSO₄: space group Pnma, 24 atoms in the primitive cell, 13.42 Å³ per atom, 3.79 g/cm³", "Neighbours: Sr has 10 O at 2.53 to 3.04 Å [2 more O at 3.33 Å]. S has 4 O (1 at 1.48, 1 at 1.49 and 2 at 1.51 Å). O1 has 1 S at 1.49 Å and 3 Sr (1 at 2.67 and 2 at 3.04 Å). O2 has 1 S at 1.48 Å and 1 Sr at 2.53 Å. O3 has 1 S at 1.51 Å and 3 Sr (1 at 2.69, 1 at 2.73 and 1 at 2.87 Å).", "Formation energy: −2.198 eV per atom, from fcc Sr (space group Fm-3m), orthorhombic S₈ (space group Fddd) and O₂ molecules.", "Magnetism: no moments survive from a start with parallel spins.", "Band gap (PBE): 5.90 eV, indirect, from a point near k = (0.08, 0, 0.33) to Γ. The least direct gap is 5.97 eV, at Γ. Here k is in the reciprocal axes of the conventional cell."]}, "run_times": {"this_calculation": ["PBE single point, 2 runs (24 atoms): 8 s (120 k-points) and 12 s (36 k-points, spin-polarised) on 4 vCPUs (AMD EPYC).", "PBE relaxation (24 atoms, 36 k-points, 9 steps): 41 s on 4 vCPUs (AMD EPYC).", "PBE single point with band energies (24 atoms, 36 k-points, bands at 56 k-points): 5 s on 16 vCPUs (AMD EPYC).", "PBE single point with band energies, 2 runs (24 atoms, 36 k-points): 8 s (bands at 17 k-points) and 8 s (bands at 13 k-points) on 4 vCPUs (AMD EPYC).", "Together these used 6.5 vCPU-minutes."]}}